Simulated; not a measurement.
{"film": "RhAl", "face": "RhAl(110)", "precursor": "Rh(acac)3", "co_reactants": ["AlI3", "H2"], "abbreviations": {"Hacac": "acetylacetone (enol), C5H8O2", "acac": "acetylacetonate, C5H7O2"}, "about": "A calculated cycle of thermal atomic layer deposition (ALD), in growth on one face of the film itself, so it says nothing of nucleation on another material. Its values are calculated, and use a measurement only where they say so. The precursor and the process may never have been tried, and volatility wasn't calculated. * marks an adsorbed species, (g) a gas and (s) a solid. Formulas show which atoms are joined, and no multiple bonds.", "caveat": "In rev-vdW-DF2's tests of this slab with Cl, CO and an adatom, a finer k-mesh than the energies' moved an energy of adsorption by up to 0.04 eV (2.3%), a wider cell (where the site was the same) by 0.009 eV (0.5%), and more held layers by 0.06 eV (3.7%), where the percentages are of those energies' mean size.", "series": ["Thermal ALD on RhAl(110) with AlI3 and then H2, in which the metal's precursor changes", "Thermal ALD on RhAl(110) from Rh(acac)3, in which the co-reactant changes", "Thermal ALD from Rh(acac)3 and AlI3 and then H2, in which the film or its face changes"], "conditions": "Rh(acac)3 at 10 Pa for 2 s, then AlI3 at 100 Pa for 10 s, then H2 at 100 Pa for 10 s, each followed by 5 s in vacuum. Single AlI3 units are in equilibrium with larger molecules, which are taken to land as such units with no barrier.", "method": {"slab": "The slab was cut from the crystal at rev-vdW-DF2's lattice (a = 2.990 Å), and is 6.4 Å thick, with its lowest 50% of atoms held and Al and Rh outermost. In rev-vdW-DF2 it had the lowest surface energy of 8 endings of 5 low-index faces that aren't polar, each in its smallest cell, at chemical potentials midway between those of the film's equilibria with its two neighbouring solids.", "dft": "Plane-wave PAW DFT in our DFT code. Each adsorbed fragment and each step was calculated alone on a slab about 11 to 14 Å wide. Learned potentials proposed poses and paths, and rev-vdW-DF2 gave the structures and the adsorbates' harmonic vibrations. r²SCAN+rVV10, optB88-vdW and RPBE are single points on those. optB88-vdW is close kin to rev-vdW-DF2, so their agreement shows little. RPBE has no dispersion, and can leave a molecule unbound on those structures, which acts as a false barrier to its landing, so its kinetics means little for bulky precursors.", "network": "The steps were listed by rule: the loss of each ligand, the scissions of small fragments, chosen transfers of H and of ligands, and the ways to volatile products. A step outside that list may be faster. A metal complex or silane that any of our cycles doses is taken only in the pose in which it lands, even where a step makes it on the face. Some have a form that is lower by 0.2 to about 2 eV, so such a step can be far too slow. A larger ligand breaks down only by the one or two routes that a rough search with the learned potential PET-MAD found easiest, and takes H in one order. That choice matters: for one Ru precursor, adding other cycles' carbon fragments cut the growth 7 to 600 times, and the precursor's own deposition thousands of times. The co-reactant by itself runs on all this cycle's steps, which depend on the precursor's ligands, so its own deposit, and whether growth counts as self-limited, can differ greatly between cycles on one face.", "rates": "Harmonic transition-state theory, on the adsorbates' own modes less a saddle's lowest, with those under 50 cm⁻¹ raised to that, and ideal gases with their full entropy. There's no tunnelling, and equivalent paths count once. Diffusion and a molecule's landing in its adsorbed state are assumed to have no barrier. An atom joins or leaves a solid, with no barrier, as a bare adatom. On a flat face a lone one usually lies well above the solid, so the last ligand may leave more easily at a real step or island. A metal atom can also do so with one of the face's O, as at a kink, and in a further run with one halogen. Either can give etching, which may or may not be real. Where DFT's layers of a compound film's own elements, or of Al or Zn, gather into islands, atoms also pass straight between those and the solids, which can speed etching as well as growth, though a step's values are a lone adatom's. Other atoms first have to leave theirs.", "simulation": "Our own mean-field rate equations, with 15 sites a nm² and nothing fitted to measurements, ran from the clean face for up to 100 cycles. Residues can go on building up for thousands, so even a growth that isn't marked as still changing may later fall, or stop. By-products never return, one with a metal, Si or B but no C or H leaves no faster than its vapour pressure in that functional allows (where it isn't also a reactant, and the calculated solids and 100 Pa of O2 can make it up; RPBE's is often many powers of ten above the others', and can give false etching), and the face keeps its structure. In a cycle, residues stay on top and block the face, and a solid that their chemical potentials favour is only noted. The precursor was also run by itself, on the steps that all its cycles on this face share, and once more with its metal's carbides, nitrides, oxides and phosphides free to grow and one atomic layer of the film within reach. Any carbon of its own can also become graphite, with no barrier, in a third such run, and in no other. In those three its own O, and its N except on a nitride, are crowded as its other fragments are. No other solid has a surface of its own, so the model can miss the growth of an oxide that ends a real window. The cycles ended sooner only where they repeated exactly, or were very slow to integrate. Any others are marked as still changing if their deposit varied by over 5% plus 0.005 atoms a nm² in the last 30, unless they swing. A swing's mean can depend on the time steps. The metal and each calculated compound of the film's two elements can grow, with no barrier to nucleation or to mixing, though a bare metal atom reaches a compound only through its pure solid, and one atomic layer of the earlier film can react in each cycle, or in the whole of a reactant's run by itself. Many windows rest on that depth. Bare foreign adatoms that are under 1e-20 a site name no solid, unless the face also holds islands of them, or bare carbon chains.", "crowding": "A fragment's binding weakens as in DFT's layers of it, or of one with the same two or more atoms other than H, and steeply beyond the densest, which a small cell can make too sharp for a large ligand. Any other, and NH3, is raised by the layer's spreading pressure times its van der Waals footprint, and if it's volatile by at most its binding. Any attraction in DFT's layers is left out, unless single atoms gather into islands. A gas with a calculated vapour pressure counts as volatile above 1e-4 Pa, a sharp switch that can itself start or stop the growth. Only this cycle's own layers lend their curves, so another cycle on this face may crowd the same fragment differently. A molecule that may lie on top of the layer takes almost no room, so one that evaporates slowly can pile up past a layer. A metal complex's saddle is raised as its reactants are, and any other by the mean of its two sides. There are no hydrogen bonds between unlike species, so NH3 and H2O are hindered too much. In 5678 of our rev-vdW-DF2 calculations of a fragment or a saddle in a layer of another, made after this rule was chosen, the mean rise was 0.52 eV, and 0.80 eV by this rule, whose mean error was 0.50 eV (77% of the rises' mean size). 40% of those layers were of O, CO, Cl or F, and 75% on pure metals. A full layer can jam, since a step's products need their whole size in it, which can give a false lack of growth. Growth can be very sensitive to those sizes: making one residue 7% smaller cut one cycle's a hundredfold, and giving fragments that differ only in H their own sizes, in place of one, moved some onsets by over 200 K, in several functionals alike. The model also assumes that H crowds only H, that bare metal atoms crowd only each other, that a co-reactant's own O, N, halogen, Si, B, Al or Zn species crowd only each other (but for O beside a halide or oxide precursor), and that all the rest crowd each other. In DFT's layers those groups do crowd each other. The assumption stands in for a real layer's defects and for reactions on top of it, so the groups' amounts can add up to more than a real face holds. One further run has a single group. Where a layer was calculated in two cells, and its lone fragment binds more strongly in the wider one than in the narrower, that gain is left out, as is any smaller repulsion."}, "checks_against_measurements": ["This model missed our pass mark against published processes (70% of each outcome right, and temperatures within 50 K, better than guessing their median and 75% in order). So did an earlier version, whose cases guided its changes. It ran at its own doses, on flat faces, and is fitted to no case, but wasn't built blind to any. Growth counted, self-limited or not, at any temperature that the paper tried, unless one foreign solid stayed favoured. The figures are rev-vdW-DF2's. Its new cases are too few for a pass. Of 6 processes that grew the metal, it grew it in 3, but all of those are just old cases with one more dose. In 6 that grew an oxide or a nitride, it grew no metal, but nothing else either. For 7 precursors, its temperatures of decomposition were a mean 219 K from the published ones (42% of the absolute temperature; +162 K with its sign), or 120 K (23%; +40 K) if their carbon can become graphite, against 85 K for guessing their median. Many of the published ones are only upper bounds, and one is disputed. On the old cases, which are no test of the changes, it grew the metal in 19 of the 24 that did (RPBE in 4, and rev-vdW-DF2 in 2 if every adsorbate crowds every other), and wrongly in 3 of the 11 that didn't. It was off by 78 K (16%; +58 K) in 18 lowest reported temperatures of growth, against 47 K for guessing, and by 267 K (50%; +255 K) in 8 of decomposition, or 126 K (24%; +37 K) with graphite, against 86 K. Temperatures outside 50 to 650 °C count as those ends, and without graphite 9 of the 15 precursors didn't decompose below 650 °C. Most of the processes that grew the metal burn the ligands of Ru, Rh or Ir, and none confirms the model's growth from a chloride, or of a silicide or an aluminide.", "Against the tabulated enthalpies of 26 whole reactions of 12 precursors (halides, carbonyls and RuO₄), for each molecule of precursor, the mean absolute error was 1.57 eV (47% of the mean size) in rev-vdW-DF2, 1.59 (47%) in r²SCAN+rVV10, 1.94 (57%) in optB88-vdW and 1.76 (52%) in RPBE. Every one was too far uphill in every method, so the methods' spread doesn't show this error. VASP repeated three of them in all but RPBE, and was a further 0.05 to 0.36 eV uphill (2% to 13% of the error). In rev-vdW-DF2, 93 differences between them of over 0.3 eV (5.1 on average) were 15% off, and 95% had the right sign. So rev-vdW-DF2 missed our pass mark (0.5 eV and 15%). For 3 that burn two precursors' ligands, the mean absolute error was 5.53 eV (8.9% of the mean size) in rev-vdW-DF2, 4.46 (7.1%) in r²SCAN+rVV10, 5.67 (9.1%) in optB88-vdW and 4.88 (7.8%) in RPBE. So rev-vdW-DF2 missed our pass mark (the same).", "Against 15 barriers of small molecules on Ru, Rh, Ir and NiAl, derived from measurements (three are those of functionals that match molecular beams, one of them RPBE), the mean absolute error was 0.41 eV (46% of the mean size) in rev-vdW-DF2, 0.50 (55%) in r²SCAN+rVV10, 0.35 (39%) in optB88-vdW and 0.16 (18%) in RPBE. On average rev-vdW-DF2 put the 7 from the gas 0.56 eV (77%) too low, the 5 splittings on the surface 0.29 eV (31%) too low and the 3 recombinations 0.28 eV (22%) too high. In rev-vdW-DF2, 29 differences between them of over 0.2 eV (0.87 on average) were 58% off, and 86% had the right sign. So rev-vdW-DF2 missed our pass mark (0.2 eV and 25%, with differences under 50% off and 85% right in sign). RPBE met it. Trends between faces are barely tested. No measured case had a halogen, a precursor or a large ligand, or was on Mo or a silicide.", "Against 9 binding energies of H, O and small molecules on Ru, Rh and Ir, derived from measurements, the mean absolute error was 0.33 eV (29% of the mean size) in rev-vdW-DF2, 0.49 (43%) in r²SCAN+rVV10, 0.33 (29%) in optB88-vdW and 0.29 (25%) in RPBE. In rev-vdW-DF2, all of them were too strong. RPBE's error is mostly that of NH₃ and two alkanes, which it binds too weakly or not at all. In rev-vdW-DF2, 7 differences between them of over 0.2 eV (0.61 on average) were 25% off, and 100% had the right sign. So rev-vdW-DF2 missed our pass mark (0.2 eV and 25%, with differences under 50% off and 85% right in sign). Trends between faces are barely tested. No measured case had a halogen, a precursor or a large ligand, or was on Mo or a compound."], "this_network": {"fragments": 88, "steps": {"with a saddle": 120, "with no saddle on their lowest proposed path": 1, "with an estimated top": 2, "dropped, since a fragment of theirs falls apart by itself": 1, "left out for want of a value": 2}, "layers": 14, "left_out": ["Al(acac)I2* → AlI2* + acac*", "AlHI2* → AlI2* + H*"]}, "how_steps_are_given": "Each functional's list is the reaction energy and the barrier (electronic, in eV), and log10 of the rate constant per second at 200, 300 and 400 °C. All are for the bare face, and count from reactants that lie apart, so crowding changes them. A rate is the constant times each reactant's coverage, and a landing's is for one site at its dose's pressure. The bonds and the prefactor are rev-vdW-DF2's, and the prefactor goes with the electronic barrier at 300 °C. The lists of fastest steps rank only scissions, chosen transfers and desorption, and not additions or most other reverse steps, which may be faster.", "cycle": {"simulation": "rev-vdW-DF2's at 450 °C", "outcome": "self-limited growth, with solid Al2O3 favoured", "its last cycle's balance for each Rh atom, to two figures, without traces but with side reactions, which an endless supply of gas can make huge": "Rh(acac)3(g) + 32 AlI3(g) + 10 H2(g) → RhAl(s) + 31 AlI(g) + 7.1 C2H4(g) + 0.75 CO(g) + 29 I2(g) + 5.2 H2O(g) + 2.2 HI(g) + 5.2 I(g)", "doubt": "For its gases to leave at 450 °C, the model's crowding has to weaken their binding: I2's by at least 1.6 eV. On a real face they may stay, or react in another way.", "route": "One closed route along that cycle's net flows, for one unit of RhAl. Others run beside it, so its net reaction needn't be the balance.", "net": {"reaction": "Rh(acac)3(g) + AlI3(g) + 12 H2(g) → RhAl(s) + 15/2 C2H4(g) + 6 H2O(g) + 3 HI(g)", "electronic energy, and free energy at 200, 300 and 400 °C with each gas at 1 bar, in eV": {"rev-vdW-DF2": [1.52, -0.69, -1.39, -2.04], "r²SCAN+rVV10": [1.51, -0.7, -1.4, -2.05], "optB88-vdW": [2.04, -0.17, -0.87, -1.52], "RPBE": [-0.91, -3.12, -3.82, -4.47]}, "agreement": "The functionals agree on the sign at 300 °C, where they differ by up to 2.95 eV, or 158% of its mean size.", "by_other_methods": {"about": "Enthalpy at 298 K, partly from measurement. The gases and the solid's free atoms are in each method, in Gaussians, with rev-vdW-DF2's vibrations. The atoms condense by their elements' measured enthalpies of sublimation (CRC Handbook, 2000), and a compound forms from its elements in rev-vdW-DF2. It has no spin–orbit coupling, whose lowering of a heavy atom would put deposition further downhill. No rate or simulation uses it. Against the tabulated enthalpies of 12 reductions of gaseous halides and oxides by H₂, the mean absolute error was 0.46 eV (20% of the mean size) in ωB97M-V, 0.55 (23%) in ωB97M(2) and 0.35 (15%) in CCSD(T). So ωB97M-V missed our pass mark (0.5 eV and 15%). On the 26 reactions by which the slabs' methods were checked, the mean absolute error was 0.72 eV (21% of the mean size) in ωB97M-V, 0.85 (25%) in ωB97M(2) and 0.32 (9.4%) in CCSD(T). On the 3 that burn ligands, the mean absolute error was 1.68 eV (2.7% of the mean size) in ωB97M-V, 1.68 (2.7%) in ωB97M(2) and 0.32 (2.1%) in CCSD(T) (on the 1 that gave a value). No scored case had Rh or Ir.", "enthalpy_at_25_°C_eV": {"ωB97M-V": 0.65, "ωB97M(2)": 1.36}}}, "doses": [{"dose": "Rh(acac)3", "sum": "Rh(acac)3(g) + Al* → RhAl(s) + 21/2 H2(g) + 15/2 C2* + 6 O*", "steps": [{"step": "Rh(acac)3(g) → Rh(acac)3*", "rev-vdW-DF2": [-1.55, 0.0, 3.6, 3.6, 3.5], "r²SCAN+rVV10": [-2.05, 0.0, 3.6, 3.6, 3.5], "optB88-vdW": [-1.6, 0.0, 3.6, 3.6, 3.5], "RPBE": [1.96, 1.96, -26.7, -23.0, -20.4]}, {"step": "Rh(acac)3* → Rh(acac)2* + acac*", "note": "Its top is the highest of several saddles.", "rev-vdW-DF2": [-2.33, 2.8, 4.8, 6.3], "r²SCAN+rVV10": [-2.16, 1.18, 2.0, 4.2, 5.8], "optB88-vdW": [-2.41, 0.96, 4.4, 6.2, 7.4], "RPBE": [-1.94, 0.56, 8.6, 9.7, 10.4], "bonds_at_the_saddle": "Rh–O 2.09 Å", "log10_prefactor": 14.6}, {"step": "Rh(acac)2* → Rh(CH3C(O)CC(CH3)O)(acac)* + H*", "rev-vdW-DF2": [0.03, 0.63, 8.0, 8.9, 9.5], "r²SCAN+rVV10": [-0.04, 0.64, 7.9, 8.8, 9.4], "optB88-vdW": [0.15, 0.77, 6.5, 7.6, 8.4], "RPBE": [-0.37, 2.8, 4.6, 5.8], "bonds_at_the_saddle": "C–H 1.79 Å", "log10_prefactor": 14.4}, {"step": "Rh(CH3C(O)CC(CH3)O)(acac)* → Rh(acac)* + CH3C(O)CC(CH3)O*", "rev-vdW-DF2": [-0.26, 0.54, 7.8, 8.8, 9.5], "r²SCAN+rVV10": [-0.27, 0.51, 8.1, 9.1, 9.8], "optB88-vdW": [-0.25, 0.55, 7.7, 8.8, 9.5], "RPBE": [0.06, 0.65, 6.6, 7.9, 8.7], "bonds_at_the_saddle": "Rh–C 2.87 Å", "log10_prefactor": 13.6}, {"step": "Rh(acac)* → Rh(CH3C(O)CC(CH3)O)* + H*", "rev-vdW-DF2": [0.01, 0.67, 7.3, 8.3, 9.0], "r²SCAN+rVV10": [0.05, 0.75, 6.5, 7.6, 8.4], "optB88-vdW": [0.12, 0.8, 6.0, 7.2, 8.1], "RPBE": [-0.03, 0.62, 7.8, 8.7, 9.4], "bonds_at_the_saddle": "C–H 1.61 Å", "log10_prefactor": 14.2}, {"step": "Rh(CH3C(O)CC(CH3)O)* → Rh* + CH3C(O)CC(CH3)O*", "rev-vdW-DF2": [0.08, 0.19, 10.5, 11.0, 11.3], "r²SCAN+rVV10": [0.07, 0.21, 10.3, 10.8, 11.1], "optB88-vdW": [0.04, 0.09, 11.6, 11.9, 12.1], "RPBE": [-0.11, 0.05, 12.0, 12.2, 12.4], "bonds_at_the_saddle": "Rh–C 2.74 Å", "log10_prefactor": 12.7}, {"step": "acac* → CH3C(O)CC(CH3)O* + H*", "rev-vdW-DF2": [-0.16, 0.47, 10.0, 10.7, 11.2], "r²SCAN+rVV10": [-0.21, 0.5, 9.7, 10.4, 11.0], "optB88-vdW": [-0.14, 0.45, 10.2, 10.9, 11.4], "RPBE": [-0.39, 0.05, 13.0, 13.1, 13.1], "bonds_at_the_saddle": "C–H 1.57 Å", "log10_prefactor": 14.9}, {"step": "CH3C(O)CC(CH3)O* → CH3CCC(CH3)O* + O*", "times": "3", "rev-vdW-DF2": [-0.23, 0.72, 5.1, 6.3, 7.2], "r²SCAN+rVV10": [-0.25, 0.76, 4.7, 6.1, 7.0], "optB88-vdW": [-0.29, 0.68, 5.6, 6.8, 7.6], "RPBE": [-0.08, 1.01, 2.0, 3.8, 5.1], "bonds_at_the_saddle": "C–O 1.73 Å", "log10_prefactor": 12.7}, {"step": "CH3CCC(CH3)O* → CH3CCCCH3* + O*", "times": "3", "rev-vdW-DF2": [0.17, 1.02, 2.2, 4.0, 5.3], "r²SCAN+rVV10": [0.12, 1.05, 1.9, 3.8, 5.1], "optB88-vdW": [0.08, 0.99, 2.5, 4.3, 5.5], "RPBE": [0.4, 1.26, -0.4, 1.9, 3.5], "bonds_at_the_saddle": "C–O 1.97 Å", "log10_prefactor": 13.0}, {"step": "CH3CCCCH3* → CH3CCCCH2* + H*", "times": "3", "rev-vdW-DF2": [-0.05, 0.73, 6.1, 7.3, 8.1], "r²SCAN+rVV10": [-0.15, 0.72, 6.2, 7.3, 8.1], "optB88-vdW": [0.05, 0.82, 5.1, 6.4, 7.4], "RPBE": [-0.06, 0.9, 4.2, 5.7, 6.7], "bonds_at_the_saddle": "C–H 1.62 Å", "log10_prefactor": 13.6}, {"step": "CH3CCCCH2* → CH3CC* + CH2C*", "times": "3", "rev-vdW-DF2": [0.27, 1.35, -0.5, 2.0, 3.7], "r²SCAN+rVV10": [0.26, 1.41, -1.1, 1.5, 3.3], "optB88-vdW": [0.25, 1.31, 0.0, 2.4, 4.0], "RPBE": [0.48, 1.46, -1.6, 1.1, 2.9], "bonds_at_the_saddle": "C–C 1.91 Å", "log10_prefactor": 13.9}, {"step": "CH3CC* → CH2CC* + H*", "times": "3", "rev-vdW-DF2": [0.47, 1.2, 1.8, 3.7, 5.1], "r²SCAN+rVV10": [0.4, 1.27, 1.1, 3.1, 4.6], "optB88-vdW": [0.57, 1.27, 1.1, 3.1, 4.6], "RPBE": [0.62, 1.29, 0.9, 3.0, 4.5], "bonds_at_the_saddle": "C–H 1.75 Å", "log10_prefactor": 14.3}, {"step": "CH2CC* → CHCC* + H*", "times": "3", "rev-vdW-DF2": [0.36, 1.1, 2.5, 4.3, 5.6], "r²SCAN+rVV10": [0.34, 1.14, 2.1, 4.0, 5.4], "optB88-vdW": [0.37, 1.13, 2.2, 4.1, 5.4], "RPBE": [0.51, 1.24, 1.1, 3.1, 4.6], "bonds_at_the_saddle": "C–H 1.72 Å", "log10_prefactor": 14.0}, {"step": "CHCC* → C2* + CH*", "times": "3", "rev-vdW-DF2": [0.23, 1.34, -0.7, 1.7, 3.4], "r²SCAN+rVV10": [0.1, 1.37, -1.0, 1.4, 3.2], "optB88-vdW": [0.21, 1.44, -1.8, 0.8, 2.6], "RPBE": [0.3, 1.35, -0.8, 1.6, 3.3], "bonds_at_the_saddle": "C–C 2.03 Å", "log10_prefactor": 13.4}, {"step": "CH2C* → CHC* + H*", "times": "3", "rev-vdW-DF2": [-0.06, 0.96, 4.4, 6.0, 7.1], "r²SCAN+rVV10": [-0.22, 0.86, 5.6, 7.0, 7.9], "optB88-vdW": [0.02, 1.05, 3.5, 5.2, 6.4], "RPBE": [0.03, 1.05, 3.5, 5.2, 6.5], "bonds_at_the_saddle": "C–H 1.51 Å", "log10_prefactor": 14.5}, {"step": "CH* → C* + H*", "times": "3/2", "rev-vdW-DF2": [0.58, 1.42, -0.8, 1.6, 3.4], "r²SCAN+rVV10": [0.58, 1.48, -1.4, 1.1, 3.0], "optB88-vdW": [0.64, 1.49, -1.5, 1.1, 2.9], "RPBE": [0.75, 1.61, -2.8, 0.0, 2.0], "bonds_at_the_saddle": "C–H 1.70 Å", "log10_prefactor": 14.1}, {"step": "CH* + C* → CHC*", "times": "3/2", "rev-vdW-DF2": [-1.53, 0.65, 6.0, 7.2, 8.0], "r²SCAN+rVV10": [-1.55, 0.71, 5.3, 6.7, 7.6], "optB88-vdW": [-1.45, 0.75, 4.9, 6.3, 7.3], "RPBE": [-1.73, 0.49, 7.7, 8.6, 9.3], "bonds_at_the_saddle": "C–C 2.21 Å", "log10_prefactor": 12.9}, {"step": "CHC* → C2* + H*", "times": "9/2", "rev-vdW-DF2": [0.17, 1.2, 1.5, 3.6, 5.1], "r²SCAN+rVV10": [0.06, 1.19, 1.7, 3.7, 5.1], "optB88-vdW": [0.21, 1.26, 0.9, 3.1, 4.6], "RPBE": [0.25, 1.27, 0.8, 3.0, 4.6], "bonds_at_the_saddle": "C–H 1.57 Å", "log10_prefactor": 14.2}, {"step": "2 H* → H2*", "times": "21/2", "rev-vdW-DF2": [0.47, 0.48, 7.8, 8.9, 9.7], "r²SCAN+rVV10": [0.49, 0.49, 7.6, 8.8, 9.6], "optB88-vdW": [0.45, 0.48, 8.0, 9.1, 9.9], "RPBE": [0.43, 0.45, 8.3, 9.3, 10.0], "bonds_at_the_saddle": "H–H 1.18 Å", "log10_prefactor": 13.2}, {"step": "H2* → H2(g)", "times": "21/2", "rev-vdW-DF2": [0.52, 0.52, 9.4, 10.3, 10.9], "r²SCAN+rVV10": [0.71, 0.71, 7.3, 8.5, 9.4], "optB88-vdW": [0.41, 0.41, 10.5, 11.2, 11.6], "RPBE": [0.3, 0.3, 11.7, 12.1, 12.5], "log10_prefactor": 14.8}, {"step": "Rh* → Rh(s)", "reaction_energy_eV": {"rev-vdW-DF2": -1.04, "r²SCAN+rVV10": -1.07, "optB88-vdW": -0.93, "RPBE": -0.76}}, {"step": "2/5 Rh(s) + Al* → 1/5 Rh2Al5(s)", "times": "5/2", "reaction_energy_eV": {"rev-vdW-DF2": -0.42, "r²SCAN+rVV10": -0.54, "optB88-vdW": -0.41, "RPBE": -0.66}}, {"step": "1/3 Rh2Al5(s) → 2/3 RhAl(s) + Al*", "times": "3/2", "reaction_energy_eV": {"rev-vdW-DF2": -0.32, "r²SCAN+rVV10": -0.27, "optB88-vdW": -0.33, "RPBE": -0.08}}]}, {"dose": "AlI3", "sum": "AlI3(g) → AlI* + 2 I*", "steps": [{"step": "AlI3(g) → AlI3*", "rev-vdW-DF2": [-3.07, 0.0, 4.6, 4.6, 4.5], "r²SCAN+rVV10": [-3.33, 0.0, 4.4, 4.6, 4.5], "optB88-vdW": [-2.98, 0.0, 4.6, 4.6, 4.5], "RPBE": [-1.58, 0.0, 4.6, 4.6, 4.5]}, {"step": "AlI3* → AlI* + 2 I*, with no saddle by assumption", "note": "Many starts of AlI3* fell apart as they relaxed on the learned potential PET-MAD, so the simulation lets it split and rejoin with no saddle, beside any path that has one. DFT didn't test that.", "reaction_energy_eV": {"rev-vdW-DF2": -0.83, "r²SCAN+rVV10": -0.97, "optB88-vdW": -0.76, "RPBE": -1.03}}]}, {"dose": "H2", "sum": "AlI* + 45/2 H2(g) + 15/2 C2* + 2 I* + 6 O* → Al* + 15/2 C2H4(g) + 6 H2O(g) + 3 HI(g)", "steps": [{"step": "H2(g) → H2*", "times": "45/2", "rev-vdW-DF2": [-0.52, 0.0, 5.8, 5.7, 5.7], "r²SCAN+rVV10": [-0.71, 0.0, 5.8, 5.7, 5.7], "optB88-vdW": [-0.41, 0.0, 5.8, 5.7, 5.7], "RPBE": [-0.3, 0.0, 5.8, 5.7, 5.7]}, {"step": "AlI* → Al* + I*", "rev-vdW-DF2": [0.01, 0.44, 7.6, 8.4, 9.0], "r²SCAN+rVV10": [0.03, 0.5, 7.0, 7.9, 8.5], "optB88-vdW": [0.09, 0.46, 7.3, 8.2, 8.8], "RPBE": [0.42, 0.71, 4.8, 6.1, 7.0], "bonds_at_the_saddle": "Al–I 2.74 Å", "log10_prefactor": 12.3}, {"step": "H2* → 2 H*", "times": "45/2", "rev-vdW-DF2": [-0.47, 0.01, 13.0, 13.1, 13.1], "r²SCAN+rVV10": [-0.49, 0.0, 13.0, 13.1, 13.1], "optB88-vdW": [-0.45, 0.03, 13.0, 13.1, 13.1], "RPBE": [-0.43, 0.02, 13.0, 13.1, 13.1], "bonds_at_the_saddle": "H–H 1.18 Å", "log10_prefactor": 13.2}, {"step": "C2* + H* → CHC*", "times": "15/2", "rev-vdW-DF2": [-0.17, 1.03, 2.5, 4.4, 5.8], "r²SCAN+rVV10": [-0.06, 1.13, 1.4, 3.5, 5.0], "optB88-vdW": [-0.21, 1.05, 2.2, 4.2, 5.6], "RPBE": [-0.25, 1.02, 2.5, 4.4, 5.8], "bonds_at_the_saddle": "C–H 1.57 Å", "log10_prefactor": 13.4}, {"step": "CHC* + H* → CH2C*", "times": "15/2", "rev-vdW-DF2": [0.06, 1.02, 2.1, 4.0, 5.4], "r²SCAN+rVV10": [0.22, 1.08, 1.5, 3.6, 5.0], "optB88-vdW": [-0.02, 1.03, 2.0, 4.0, 5.3], "RPBE": [-0.03, 1.02, 2.1, 4.1, 5.4], "bonds_at_the_saddle": "C–H 1.51 Å", "log10_prefactor": 13.0}, {"step": "CH2C* + H* → CH2CH*", "times": "15/2", "rev-vdW-DF2": [-0.13, 0.38, 8.8, 9.6, 10.1], "r²SCAN+rVV10": [-0.15, 0.38, 8.8, 9.5, 10.1], "optB88-vdW": [-0.12, 0.38, 8.8, 9.6, 10.1], "RPBE": [-0.25, 0.38, 8.8, 9.6, 10.1], "bonds_at_the_saddle": "C–H 1.71 Å", "log10_prefactor": 12.9}, {"step": "CH2CH* + H* → C2H4*", "times": "15/2", "rev-vdW-DF2": [-0.27, 0.45, 8.0, 8.9, 9.6], "r²SCAN+rVV10": [-0.22, 0.49, 7.6, 8.6, 9.3], "optB88-vdW": [-0.37, 0.46, 7.9, 8.8, 9.5], "RPBE": [-0.41, 0.45, 8.1, 9.0, 9.6], "bonds_at_the_saddle": "C–H 1.71 Å", "log10_prefactor": 12.9}, {"step": "C2H4* → C2H4(g)", "times": "15/2", "rev-vdW-DF2": [1.1, 1.1, 5.1, 6.9, 8.2], "r²SCAN+rVV10": [1.27, 1.27, 3.3, 5.5, 7.0], "optB88-vdW": [1.03, 1.03, 5.8, 7.6, 8.8], "RPBE": [0.45, 0.45, 12.0, 12.7, 13.1], "log10_prefactor": 16.6}, {"step": "H* + I* → HI*", "times": "3", "rev-vdW-DF2": [1.85, 1.85, -7.0, -3.5, -1.0], "r²SCAN+rVV10": [2.03, 2.03, -8.9, -5.0, -2.3], "optB88-vdW": [1.78, 1.8, -6.4, -3.0, -0.6], "RPBE": [1.73, 1.76, -5.9, -2.6, -0.3], "bonds_at_the_saddle": "I–H 1.66 Å", "log10_prefactor": 12.8}, {"step": "HI* → HI(g)", "times": "3", "rev-vdW-DF2": [0.65, 0.65, 8.3, 9.4, 10.1], "r²SCAN+rVV10": [0.76, 0.76, 7.2, 8.4, 9.3], "optB88-vdW": [0.64, 0.64, 8.5, 9.5, 10.2], "RPBE": [0.14, 0.14, 13.0, 13.1, 13.1], "log10_prefactor": 15.1}, {"step": "H* + O* → OH*", "times": "6", "rev-vdW-DF2": [0.38, 1.21, 0.5, 2.8, 4.3], "r²SCAN+rVV10": [0.43, 1.32, -0.6, 1.8, 3.5], "optB88-vdW": [0.4, 1.25, 0.2, 2.5, 4.1], "RPBE": [0.31, 1.19, 0.8, 3.0, 4.5], "bonds_at_the_saddle": "O–H 1.29 Å", "log10_prefactor": 13.4}, {"step": "OH* + H* → H2O*", "times": "6", "rev-vdW-DF2": [0.64, 1.16, 1.1, 3.3, 4.8], "r²SCAN+rVV10": [0.76, 1.33, -0.7, 1.8, 3.5], "optB88-vdW": [0.64, 1.16, 1.2, 3.3, 4.8], "RPBE": [0.38, 1.0, 2.9, 4.7, 6.0], "bonds_at_the_saddle": "O–H 1.39 Å", "log10_prefactor": 13.5}, {"step": "H2O* → H2O(g)", "times": "6", "rev-vdW-DF2": [0.53, 0.53, 10.1, 10.9, 11.4], "r²SCAN+rVV10": [0.6, 0.6, 9.4, 10.3, 10.9], "optB88-vdW": [0.55, 0.55, 9.9, 10.7, 11.3], "RPBE": [0.17, 0.17, 13.0, 13.1, 13.1], "log10_prefactor": 15.5}]}]}, "competing_reactions": {"fastest_steps_of_each_reactant_and_ligand": {"Rh(acac)3*": [{"step": "Rh(acac)3* → Rh(acac)3(g)", "rev-vdW-DF2": [1.55, 1.55, 5.8, 8.8, 10.8], "r²SCAN+rVV10": [2.05, 2.05, 0.5, 4.4, 7.1], "optB88-vdW": [1.6, 1.6, 5.3, 8.3, 10.4], "RPBE": [-1.96, 0.0, 13.0, 13.1, 13.1], "log10_prefactor": 22.4}, {"step": "Rh(acac)3* + H* → Rh(acac)2* + Hacac*", "note": "Its top is the highest of several saddles.", "rev-vdW-DF2": [-1.74, 1.06, 2.9, 4.9, 6.3], "r²SCAN+rVV10": [-1.48, 1.1, 2.6, 4.6, 6.1], "optB88-vdW": [-1.82, 0.95, 4.1, 5.9, 7.1], "RPBE": [-1.32, 0.77, 6.0, 7.5, 8.5], "bonds_at_the_saddle": "Rh–O 2.33 Å, O–H 2.55 Å", "log10_prefactor": 14.3}, {"step": "Rh(acac)3* → Rh(acac)2* + acac*", "values": "as above"}], "AlI3*": [{"step": "AlI3* → AlI* + 2 I*, with no saddle by assumption", "values": "as above"}, {"step": "AlI3* → AlI2* + I*", "note": "Its lowest proposed path had no saddle. Any further barrier is the height of a pose on that path over the lowest one.", "rev-vdW-DF2": [-0.28, 0.0, 12.3, 12.2, 12.2], "r²SCAN+rVV10": [-0.33, 0.0, 12.6, 12.5, 12.4], "optB88-vdW": [-0.25, 0.0, 12.5, 12.4, 12.3], "RPBE": [-0.51, 0.0, 13.0, 13.1, 13.1], "log10_prefactor": 12.2}, {"step": "AlI3* → AlI3(g)", "rev-vdW-DF2": [3.07, 3.07, -14.8, -9.3, -5.5], "r²SCAN+rVV10": [3.33, 3.33, -17.6, -11.6, -7.5], "optB88-vdW": [2.98, 2.98, -13.9, -8.6, -4.9], "RPBE": [1.58, 1.58, 1.0, 3.7, 5.6], "log10_prefactor": 17.6}], "H2*": [{"step": "H2* → 2 H*", "values": "as above"}, {"step": "H2* → H2(g)", "values": "as above"}], "acac*": [{"step": "acac* → CH3C(O)CC(CH3)O* + H*", "values": "as above"}, {"step": "acac* → CH3CCHC(CH3)O* + O*", "rev-vdW-DF2": [-0.1, 0.39, 9.0, 9.7, 10.1], "r²SCAN+rVV10": [-0.17, 0.42, 8.7, 9.4, 9.9], "optB88-vdW": [-0.17, 0.31, 9.9, 10.4, 10.7], "RPBE": [-0.15, 0.47, 8.2, 9.0, 9.5], "bonds_at_the_saddle": "C–O 1.95 Å", "log10_prefactor": 13.1}, {"step": "acac* → CH3C(CH)O* + CH3CO*", "rev-vdW-DF2": [0.08, 0.65, 6.8, 8.0, 8.8], "r²SCAN+rVV10": [-0.03, 0.63, 7.0, 8.2, 9.0], "optB88-vdW": [0.06, 0.62, 7.2, 8.3, 9.0], "RPBE": [-0.17, 0.47, 8.7, 9.5, 10.1], "bonds_at_the_saddle": "C–C 2.08 Å", "log10_prefactor": 13.7}]}, "the_precursor_alone": {"about": "One dose and purge of the precursor on the clean face at 400 °C, in rev-vdW-DF2's simulation.", "gases_given_off_less_taken_up_per_nm2": {"H2(g)": 2.7, "Rh(acac)3(g)": -0.28, "CO(g)": 0.0086}, "left_on_each_nm2": {"O*": 1.7, "C2*": 0.98, "CCCHCC*": 0.44, "Rh*": 0.19}, "one_of_its_routes": "Rh(acac)3(g) → Rh* + 3 CCCHCC* + 9 H2(g) + 6 O*", "steps": [{"step": "Rh(acac)3(g) → Rh(acac)3*", "values": "as above"}, {"step": "Rh(acac)3* → Rh(acac)2* + acac*", "values": "as above"}, {"step": "Rh(acac)2* → Rh(CH3C(O)CC(CH3)O)(acac)* + H*", "values": "as above"}, {"step": "Rh(CH3C(O)CC(CH3)O)(acac)* → Rh(acac)* + CH3C(O)CC(CH3)O*", "values": "as above"}, {"step": "Rh(acac)* → Rh(CH3C(O)CC(CH3)O)* + H*", "values": "as above"}, {"step": "Rh(CH3C(O)CC(CH3)O)* → Rh* + CH3C(O)CC(CH3)O*", "values": "as above"}, {"step": "acac* → CH3C(O)CC(CH3)O* + H*", "values": "as above"}, {"step": "CH3C(O)CC(CH3)O* → CH3CCC(CH3)O* + O*", "times": "3", "values": "as above"}, {"step": "CH3CCC(CH3)O* → CH3CCCCH3* + O*", "times": "3", "values": "as above"}, {"step": "CH3CCCCH3* → CH3CCCCH2* + H*", "times": "3", "values": "as above"}, {"step": "CH3CCCCH2* → CH3CC* + CH2C*", "times": "3", "values": "as above"}, {"step": "CH3CC* → CH2CC* + H*", "times": "3", "values": "as above"}, {"step": "CH2CC* → CHCC* + H*", "times": "3", "values": "as above"}, {"step": "CH2C* → CHC* + H*", "times": "3", "values": "as above"}, {"step": "CHC* → C2* + H*", "times": "3", "values": "as above"}, {"step": "CHCC* + C2* → CCCHCC*", "times": "3", "rev-vdW-DF2": [-0.77, 1.09, 1.4, 3.4, 4.8], "r²SCAN+rVV10": [-0.61, 1.24, -0.2, 2.1, 3.7], "optB88-vdW": [-0.74, 1.13, 1.0, 3.1, 4.5], "RPBE": [-0.91, 1.1, 1.2, 3.3, 4.7], "bonds_at_the_saddle": "C–C 2.00 Å", "log10_prefactor": 13.0}, {"step": "2 H* → H2*", "times": "9", "values": "as above"}, {"step": "H2* → H2(g)", "times": "9", "values": "as above"}]}, "by_thermodynamics": {"about": "Each reactant's most favourable overall reaction by itself or with the film, whatever its rate, among the calculated solids and this network's gases, by rev-vdW-DF2's free energy at 300 °C.", "Rh(acac)3": {"reaction": "4 RhAl(s) + Rh(acac)3(g) → 2 Al2O3(s) + 5 Rh(s) + 39/4 C(s) + 21/4 CH4(g)", "electronic energy, and free energy at 200, 300 and 400 °C with each gas at 1 bar, in eV": {"rev-vdW-DF2": [-16.1, -18.18, -18.53, -18.85], "r²SCAN+rVV10": [-16.88, -18.96, -19.31, -19.63], "optB88-vdW": [-17.18, -19.26, -19.6, -19.93], "RPBE": [-12.14, -14.22, -14.56, -14.89]}, "agreement": "The functionals agree on the sign at 300 °C, where they differ by up to 5.04 eV, or 28% of its mean size."}, "AlI3": "none", "H2": "none"}, "decomposition_in_the_gas": {"method": "Single points in Gaussian bases in our DFT code, on PBE0-D3(BJ) structures, for the single steps that a search with the learned potential OrbMol-v2 found likeliest. Saddles have transition-state theory's rates, and bonds that break without one a ceiling, from rejoining at every collision. The rates are for 10 Pa of the vapour in 100 Pa of N2, and are forward ones alone, so less is lost where the products rejoin. Surfaces, chains and routes of several steps aren't counted, and can be far faster. Against 5 measured rates of silanes' and aluminium alkyls' eliminations at high pressure, the rates were off by a mean factor of 18.1 in ωB97M-V, 19.8 in PBE0-D3(BJ) and 86.0 in r²SCAN-D4. As free-energy barriers, in ωB97M-V, 8 differences between them of over 0.2 eV (0.68 on average) were 29% off, and 100% had the right sign. So ωB97M-V missed our pass mark (tenfold, with differences under 50% off and 85% right in sign). No transition metal's rate was checked, nor the slowing at low pressure. These rates aren't in the simulation.", "Rh(acac)3": {"fastest_at_400_°C": "Rh(acac)3 → Rh(acac)2 + acac", "log10 of a ceiling on the calculated channels' forward rate per second at 200, 300 and 400 °C": {"ωB97M-V": [-8.3, -3.0, 0.8], "PBE0-D3(BJ)": [-8.3, -2.9, 0.8], "r²SCAN-D4": [-11.1, -5.8, -1.7], "ωB97M(2)": [-11.8, -5.9, -1.7]}}, "AlI3": {"fastest_at_400_°C": "AlI3 → AlI2 + I", "log10 of a ceiling on the calculated channels' forward rate per second at 200, 300 and 400 °C": {"ωB97M-V": [-21.0, -15.3, -11.3], "PBE0-D3(BJ)": [-20.9, -15.2, -11.2], "r²SCAN-D4": [-20.4, -14.8, -10.9], "ωB97M(2)": [-22.0, -16.1, -12.0], "CCSD(T)": [-21.9, -16.1, -12.0]}, "notes_on_the_results": {"doubts": ["The splitting of Al2I6 isn't counted as decomposition. In ωB97M-V, 14.1% of the formula units in 10 Pa are single AlI3 at 100 °C, and 100% at 400 °C. The total lacks their reactions with each other, and the oligomers' own channels."]}}, "H2": {"fastest_at_400_°C": "H2 → 2 H", "log10 of a ceiling on the calculated channels' forward rate per second at 200, 300 and 400 °C": {"ωB97M-V": [-39.8, -31.6, -25.8], "PBE0-D3(BJ)": [-38.0, -30.1, -24.5], "r²SCAN-D4": [-39.4, -31.3, -25.6], "ωB97M(2)": [-39.8, -31.6, -25.8], "CCSD(T)": [-40.2, -31.9, -26.1]}}}}, "simulated_growth": {"about": "Simulated every 25 °C. Growth is the metal's atoms a nm² in the last cycle, and counts from 0.15. It's unlimited, as in chemical vapour deposition, if it's over 30 or if a dose of the precursor by itself still deposits over a quarter as much after 200 to 1,900 s of it, on the shared steps, which lack any traps or routes that this cycle's add. That deposit may then still be changing, by tenfold or more. What one reactant deposits otherwise is named at about that share, and etching is a net loss of the metal. Such rates assume an endless supply of gas. Self-limited growth needn't be saturated, since the cycle may clear the residues that stop a reactant by itself. A window is where growth is self-limited, the metal's share of the deposit is within 9 at.% of the film's, the precursor doesn't go on depositing with its residues, and no foreign solid is named. One is named only if it's favoured at the end of every dose (in unlimited growth, of the precursor's), among the elements and the incomplete set of compounds, nearly all binary, that were calculated. The face also has to hold over one atom a nm² of each of its foreign elements, even if only in whole ligands, so a solid may be favoured within a window too. Of several, the one that gains most for each of its atoms is named, though another may be more stable. Wherever growth passed those tests as self-limited, up to five cycles were also run with the precursor's dose 100 times as long, and likewise with that of any co-reactant with Al or Zn. The precursor's part of a deposit is its metal, and that co-reactant's is all the rest. Unless that part was then under 4.5 atoms a nm², or under 7.5 times the usual growth, whole runs followed with the dose 10 and 100 times as long, and one that swings gives its mean. A rise from one length to the next is steep if each usual dose's length adds over 0.15 atoms a nm², and over a quarter of the usual growth. Growth doesn't count as self-limited where that part passes 45 atoms a nm² (80 for the precursor on a metal, with a co-reactant of Si or B, or with one of Al or Zn where the precursor alone deposits under 0.15) with or after a steep rise, even if it then levels off. Where the hundredfold dose gave under 45, but over 13.5 and over 22.5 times the usual growth, a dose 1,000 times as long was run too, which counts only if its own rise is steep. All those runs start from the clean face, which a longer dose can poison sooner, so a rise can be missed. The amounts are given up to 400 °C, and not for the further runs. All four functionals put every checked deposition from a halide, a carbonyl or RuO4 too far uphill, by about half of its enthalpy's mean size, so a lack of growth, or etching, may be false even where they agree.", "doubt": "The precursor's carbon has no sink in the model's main runs, so any that stays shuts the face, and limits the growth by assumption. A lack of deposition by the precursor alone, or a window's upper end, is therefore no sign that it's stable. In the other limit, if its carbon can also become graphite with no barrier, which may be too easy, the precursor alone still stops up to 650 °C in rev-vdW-DF2. Other residues, or fragments that don't reach bare C, can still shut the face, so that is no sign of stability either.", "rev-vdW-DF2": {"outcomes": {"50 to 425 °C": "no growth of RhAl, with solid Al2O3 favoured", "450 to 475 °C": "self-limited growth, with solid Al2O3 favoured", "500 to 650 °C": "self-limited growth"}, "°C": [100, 150, 200, 250, 300, 350, 400], "Rh in a cycle": [0, 0, 0, 0, 0, 0.019, 0.065], "Al in a cycle": [0, 0, 0, 0, 0, 0.019, 0.065], "Rh from the precursor alone, with no sink for its carbon": [0, 0, 0, 0, 0, 0, 0], "Rh from the precursor alone, if its residues can form solids, and its carbon graphite, with no barrier": [0, 0, 0, 0, 0, 0, 0], "C left in broken ligands by its first dose": [6.0, 6.1, 5.4, 5.1, 4.8, 4.5, 4.2], "at_400_°C_where_the_cycles_give_no_growth": {"left_on_each_nm2": {"O*": 3.1, "I*": 2.8, "AlI*": 1.9, "Al*": 1.8}, "most_limiting_step": "OH* + H* → H2O*, in the dose and purge of H2. Its barrier on the bare face is 1.16 eV. Made ten times faster both ways, it raises the growth a few cycles later from 0.065 to 0.23, the most of 44 tried that pile up no residue. Over the last 20 of 200 more cycles the mean growth is 0.23 with that haste, and 0.065 without."}}, "r²SCAN+rVV10": {"outcomes": {"50 to 475 °C": "no growth of RhAl, with solid Al2O3 favoured", "500 to 525 °C": "self-limited growth, with solid Al2O3 favoured", "550 to 650 °C": "self-limited growth"}, "°C": [100, 150, 200, 250, 300, 350, 400], "Rh in a cycle": [0, 0, 0, 0, 0, 0.01, 0.037], "Al in a cycle": [0, 0, 0, 0, 0, 0.01, 0.038], "Rh from the precursor alone, with no sink for its carbon": [0, 0, 0, 0, 0, 0, 0], "Rh from the precursor alone, if its residues can form solids, and its carbon graphite, with no barrier": [0, 0, 0, 0, 0, 0, 0], "C left in broken ligands by its first dose": [4.4, 8.4, 8.1, 6.8, 6.1, 5.3, 4.9], "at_400_°C_where_the_cycles_give_no_growth": {"left_on_each_nm2": {"AlI*": 5.2, "O*": 3.5, "Al*": 1.4, "I*": 0.72}, "most_limiting_step": "OH* + H* → H2O*, in the dose and purge of H2. Its barrier on the bare face is 1.33 eV. Made ten times faster both ways, it raises the growth a few cycles later from 0.037 to 0.19, the most of 47 tried that pile up no residue. Over the last 20 of 200 more cycles the mean growth is 0.19 with that haste, and 0.037 without."}}, "optB88-vdW": {"outcomes": {"50 to 550 °C": "no growth of RhAl, with solid Al2O3 favoured", "575 to 625 °C": "self-limited growth, with solid Al2O3 favoured", "650 °C": "self-limited growth"}, "°C": [100, 150, 200, 250, 300, 350, 400], "Rh in a cycle": [0, 0, 0, 0, 0, 0, 0.0064], "Al in a cycle": [0, 0, 0, 0, 0, 0, 0.0064], "Rh from the precursor alone, with no sink for its carbon": [0, 0, 0, 0, 0, 0, 0], "Rh from the precursor alone, if its residues can form solids, and its carbon graphite, with no barrier": [0, 0, 0, 0, 0, 0, 0], "C left in broken ligands by its first dose": [8.5, 7.8, 6.3, 6.3, 6.0, 5.7, 5.3], "at_400_°C_where_the_cycles_give_no_growth": {"left_on_each_nm2": {"O*": 3.9, "I*": 3.0, "AlI*": 1.5, "Al*": 1.1}, "most_limiting_step": "OH* + H* → H2O*, in the dose and purge of H2. Its barrier on the bare face is 1.16 eV. Made ten times faster both ways, it raises the growth a few cycles later from 0.0064 to 0.048, the most of 52 tried that pile up no residue. Over the last 20 of 200 more cycles the mean growth is 0.048 with that haste, and 0.0064 without."}}, "RPBE": {"outcomes": {"50 to 650 °C": "no growth of RhAl"}, "°C": [100, 150, 200, 250, 300, 350, 400], "Rh in a cycle": [0, 0, 0, 0, 0, 0, 0], "Al in a cycle": [0, 0, 0, 0, 0, 0, 0], "Rh from the precursor alone, with no sink for its carbon": [0, 0, 0, 0, 0, 0, 0], "Rh from the precursor alone, if its residues can form solids, and its carbon graphite, with no barrier": [0, 0, 0, 0, 0, 0, 0], "C left in broken ligands by its first dose": [0, 0, 0, 0, 0, 0, 0], "at_400_°C_where_the_cycles_give_no_growth": {"left_on_each_nm2": {"I*": 2.5, "AlI*": 1.0}}}, "rev-vdW-DF2, if every adsorbate crowds every other": {"50 to 75 °C": "no growth of RhAl", "100 to 150 °C": "no growth of RhAl, with solid Al2O3 favoured", "175 to 575 °C": "no growth of RhAl", "600 to 650 °C": "self-limited growth"}, "rev-vdW-DF2, if a metal atom can join or leave the film with one halogen, as at a kink": {"50 to 425 °C": "no growth of RhAl, with solid Al2O3 favoured", "450 to 475 °C": "self-limited growth, with solid Al2O3 favoured", "500 to 650 °C": "self-limited growth"}}, "one_simulated_cycle": {"about": "Cycle 19 of rev-vdW-DF2's simulation at 450 °C, on each nm². Only the largest amounts are given.", "doses": [{"dose": "Rh(acac)3", "gases_given_off_less_taken_up": {"H2(g)": 1.6, "Rh(acac)3(g)": -0.15, "CO(g)": 0.084}, "left_after_its_purge": {"I*": 3.5, "O*": 2.6, "Al*": 1.5, "C2*": 1.0, "AlI*": 0.56}, "change_in_solids": {"RhAl(s)": 0.15}}, {"dose": "AlI3", "gases_given_off_less_taken_up": {"AlI3(g)": -4.9, "AlI(g)": 4.8, "I2(g)": 4.4, "I(g)": 0.81, "CO(g)": 0.031, "H2(g)": 0.021}, "left_after_its_purge": {"I*": 3.3, "O*": 2.6, "AlI*": 1.1, "C2*": 1.1, "Al*": 1.0}, "change_in_solids": {}}, {"dose": "H2", "gases_given_off_less_taken_up": {"H2(g)": -3.2, "C2H4(g)": 1.1, "H2O(g)": 0.81, "HI(g)": 0.33}, "left_after_its_purge": {"I*": 3.5, "O*": 1.8, "Al*": 1.6, "AlI*": 0.62}, "change_in_solids": {}}]}, "simulated_window_up_to_400_°C": {"rev-vdW-DF2": "none", "r²SCAN+rVV10": "none", "optB88-vdW": "none", "RPBE": "none", "agreement": "No functional has one.", "rev-vdW-DF2, if every adsorbate crowds every other": "none", "rev-vdW-DF2, if the steps whose tops weren't found have no barrier": "none", "rev-vdW-DF2, if a metal atom can join or leave the film with one halogen, as at a kink": "none"}}